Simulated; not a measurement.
{"formula": "Rb2KLaBr6", "space_group": "P2_1/c", "property": "refractive index and optical absorption", "method": {"name": "r²SCAN+rVV10 by independent particles, moved to HSE06's gap, without excitons, local fields, phonons or spin–orbit coupling", "program": "dft", "known_error": "In our tests on 54 crystals with direct gaps over 1.2 eV, it missed the refractive index measured below the gap by 3% on average, while Abbe numbers were about a quarter too high, and absorption near the edge was often only half the measured."}, "notes": ["r²SCAN+rVV10 misplaces the f levels of La, so the transitions from or to them are unreliable.", "The onsets rest on HSE06's gap, which is too narrow in such halides, and leave out excitons, which lower a real edge and so take back part of that error. In our tests on five, that gap lay from 1.5 eV under the measured edge of absorption to 0.3 above it.", "Coordinates of k are in the reciprocal axes of the conventional cell.", "The remaining notes are on the crystal's structure and ground state.", "The gap of a halide in r²SCAN+rVV10 is typically 25 to 35% too narrow, by our tests."], "caution": "Some of these results are doubtful; see the notes after them.", "structure": {"cell": {"a": 7.799, "b": 8.61, "c": 13.576, "beta": 122.87}, "sites": [["Rb", "4e", 0.2098, 0.0891, 0.747], ["K", "2a", 0, 0, 0], ["La", "2d", 0.5, 0, 0.5], ["Br", "4e", 0.136, 0.1767, 0.4452], ["Br", "4e", 0.2672, 0.7076, 0.4339], ["Br", "4e", 0.3869, 0.0457, 0.2582]], "relaxed_in": "r²SCAN+rVV10", "starting_structure": "a calculated one from the Alexandria database"}, "values": {"refractive_index_at_long_wavelengths": 1.67, "electronic_permittivity": 2.79, "refractive_index_at_589_nm": 1.7, "birefringence_at_long_wavelengths": 0.007, "birefringence_at_589_nm": 0.007, "abbe_number": 37, "onset_of_direct_absorption_at_1_per_μm_eV": 5.94, "onset_above_band_gap_eV": 0.05, "onset_of_direct_absorption_at_10_per_μm_eV": 6.01, "direct_absorption_at_589_nm_per_μm": 0, "efficiency_of_an_ideal_solar_cell_0.5_μm_thick_by_direct_absorption_percent": 0.0}, "ground_state": {"method": "r²SCAN+rVV10", "program": "dft", "energy_above_hull_meV_per_atom": 43, "magnetic_order": "none"}, "notes_on_the_results": {"notes": ["Every transition is moved up by 1.23 eV, which makes the least direct gap 5.90 eV, as in HSE06. That is also its band gap, to within 0.02 eV.", "The transition across r²SCAN+rVV10's least direct gap, at the zone-boundary point k = (0.5, 0, 0), is forbidden or nearly so: its Kane energy 2|p|²/m is under 0.01 eV. The first transition at that point whose mean Kane energy is 1 eV or more lies 0.80 eV higher.", "The polarisations' onsets lie close together: their spread, from where one reaches 1 per μm to where all do, is 0.01 eV.", "Up to 13 eV, the mean ε₂, smoothed by 0.1 eV, has peaks of 1.1 at 6.1 eV, 4.6 at 6.9 eV and 4.8 at 9.1 eV.", "Spin–orbit coupling, which is left out, narrows the least direct gap by 0.14 eV, and may move the onsets by as much."]}, "run_times": {"this_property": ["HSE06 single point with band energies (20 atoms, 8 k-points, bands at 6 k-points): 17 s on 32 vCPUs (AMD EPYC).", "r²SCAN+rVV10 single point with independent-particle optics (20 atoms, 24 k-points, 12-point k-mesh for the optics, 232 bands, k·p interpolation between the k-points): 20 s on 16 vCPUs (AMD EPYC).", "r²SCAN+rVV10 single point with independent-particle optics (20 atoms, 24 k-points, 1 k-point for the optics, 92 empty bands): 22 s on 16 vCPUs (AMD EPYC).", "Together these used 20 vCPU-minutes."]}}